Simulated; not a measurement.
{"formula": "BiCr(PO4)2", "space_group": "P-3m1", "property": "magnetic ordering temperature, exchange couplings and magnons", "method": {"name": "r²SCAN+U (U = 1 eV on Cr) fit to collinear orders' energies, with a classical Monte Carlo", "program": "The DFT code and UppASD 6.0.2", "known_error": "On oxides and fluorides with a U it was mostly too low, and came within a quarter of the measured ordering temperature for 7 of 9 in our first test but only 1 of 11 in a second, where it gave 0.1 to 2 times the measured one, and it was far too high for a ferromagnetic iodide."}, "notes": ["These values belong to the calculated collinear order, which may well not be the real one, and another order would have others.", "The couplings are from the energies of collinear orders, with the relaxed crystal held. 6 runs were made, in cells of up to 24 atoms. The k-meshes have 36 points.", "They are fitted to E = −Σ J e·e over pairs of unit vectors, so a positive J favours parallel spins. There are 3 couplings, out to 8.3 Å, which take in those of longer bonds. They have as many terms as there are energies, so nothing tests the fit.", "The model leaves out anisotropy, which can hold a collinear order against a small gain.", "The Curie–Weiss temperature is much rougher than an ordering temperature, and can have the wrong sign where couplings compete.", "A coupling's neighbours are the number of such pairs that an atom of its first site has, on average.", "With the same couplings, quantum spins S would have mean-field and Curie–Weiss temperatures (S + 1)/S times as large as these classical ones.", "With a U the couplings and magnons may still be too strong. Classical spins order too low, which can hide that in the temperature.", "The values leave out spin–orbit coupling.", "The remaining notes are on the crystal's structure and ground state.", "In our tests on oxides, the gap in r²SCAN with a U missed measured ones by 0.5 eV on average, and was about as often too wide as too narrow.", "With spin–orbit coupling a gap in r²SCAN+U is usually too narrow, so it needn't be nearer the real one than the gap without.", "r²SCAN+U can choose the wrong magnetic order, or give one to a crystal that really has none."], "caution": "Some of these results are doubtful; see the notes after them.", "structure": {"cell": {"a": 5.089, "c": 6.587}, "sites": [["Bi", "1a", 0, 0, 0], ["Cr", "1b", 0, 0, 0.5], ["P", "2d", "1/3", "2/3", 0.2313], ["O", "2d", "1/3", "2/3", 0.0004], ["O", "6i", 0.1679, 0.8321, 0.3053]], "relaxed_in": "r²SCAN+U (U = 1 eV on Cr)", "starting_structure": "a calculated one from the Alexandria database"}, "values": {"neel_temperature_K": null, "mean_field_temperature_K": null, "curie_weiss_temperature_K": -37, "model_keeps_the_order": false, "magnon_bandwidth_meV": null, "mean_spins_with_what_they_induce_μB": {"Cr": 3.0}, "chief_couplings": [{"pair": "Cr–Cr", "distance_Å": 5.09, "neighbours": 6, "spins": "67% opposed", "J_meV": -1.44}, {"pair": "Cr–Cr", "distance_Å": 6.59, "neighbours": 2, "spins": "opposed", "J_meV": -0.41}, {"pair": "Cr–Cr", "distance_Å": 8.32, "neighbours": 12, "spins": "33% opposed", "J_meV": -0.01}]}, "ground_state": {"method": "r²SCAN+U", "program": "dft", "energy_above_hull_meV_per_atom": 67, "magnetic_order": "antiferromagnetic"}, "notes_on_the_results": {"notes": ["All of one atom's couplings add up to: Cr +3.68 meV. In such a sum each counts as positive where it favours this order. In the model, parallel spins lie 6.6 meV per spin above this order, with the structure held.", "Cooled in UppASD, the model ends in a spiral or canted state, 0.71 meV per spin below this order. That gain is 27.9% of the cooled state's energy. In that state the Cr–Cr pairs at 5.09 Å that are parallel in this order have a mean cosine of −0.50, and the Cr–Cr pairs at 5.09 Å that are opposed in this order have a mean cosine of −0.50.", "In a classical Monte Carlo (UppASD) the cooled state orders at 10 K, against 20 K in mean field. Since that state isn't the collinear order that was calculated, neither of its temperatures is given as a value."]}, "run_times": {"this_property": ["r²SCAN+U single point, 6 runs (24 atoms, 36 k-points, spin-polarised): 10 to 27 s each on 4 vCPUs, summing to 1.7 min.", "UppASD, classical Heisenberg Monte Carlo temperature scan with the model's ground state (2 spins and 20 couplings per cell, supercells of some thousands of spins): 30 s on 16 vCPUs (AMD EPYC).", "Together these used 15 vCPU-minutes."]}}